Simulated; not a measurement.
{"formula": "La2MnO2Se2", "space_group": "Cmc2_1", "property": "refractive index and optical absorption", "method": {"name": "r²SCAN by independent particles, moved to HSE06's gap, without excitons, local fields, phonons or spin–orbit coupling", "program": "dft", "known_error": "We have no test on magnets, and in our tests on 54 other crystals with direct gaps over 1.2 eV, it missed the refractive index measured below the gap by 3% on average."}, "notes": ["In a magnet one shift for all transitions is crude, and those within an ion's own shell, which colour many such crystals, are missing. r²SCAN misplaces the f levels of La, so the transitions from or to them are unreliable.", "The onsets share the error of HSE06's gap. In our tests on 44 magnetic insulators of 3d metals, HSE06 missed the measured gap, mostly an edge of absorption, by 0.7 eV on average, and was usually too wide.", "The remaining notes are on the crystal's structure and ground state.", "r²SCAN can choose the wrong magnetic order, or give one to a crystal that really has none."], "caution": "The crystal's structure or ground state is in some doubt; see the notes after the results.", "values": {"refractive_index_at_long_wavelengths": 2.42, "electronic_permittivity": 5.84, "refractive_index_at_589_nm": 2.57, "refractive_index_at_589_nm_by_polarisation": {"along a": 2.57, "along b": 2.64, "along c": 2.48}, "birefringence_at_long_wavelengths": 0.113, "birefringence_at_589_nm": 0.169, "abbe_number": null, "onset_of_direct_absorption_at_1_per_μm_eV": 2.89, "onset_above_band_gap_eV": 0.2, "onset_of_direct_absorption_at_10_per_μm_eV": 2.99, "direct_absorption_at_589_nm_per_μm": 0, "efficiency_of_an_ideal_solar_cell_0.5_μm_thick_by_direct_absorption_percent": 6.6}, "structure": {"cell": {"a": 4.017, "b": 16.494, "c": 17.57}, "sites": [["La", "4a", 0, 0.0742, 0], ["La", "4a", 0, 0.0768, 0.3275], ["La", "4a", 0, 0.2258, 0.8224], ["La", "4a", 0, 0.2334, 0.5036], ["Mn", "4a", 0, 0.3645, 0.6644], ["Mn", "4a", 0, 0.4132, 0.136], ["O", "4a", 0, 0.2083, 0.9587], ["O", "4a", 0, 0.2115, 0.3682], ["O", "4a", 0, 0.3684, 0.776], ["O", "4a", 0, 0.3709, 0.553], ["Se", "4a", 0, 0.003, 0.1656], ["Se", "4a", 0, 0.2634, 0.1645], ["Se", "4a", 0, 0.4177, 0.9885], ["Se", "4a", 0, 0.4242, 0.3515]], "relaxed_in": "r²SCAN", "starting_structure": "a calculated one from the Materials Project"}, "ground_state": {"method": "r²SCAN", "program": "dft", "energy_above_hull_meV_per_atom": 18, "magnetic_order": "antiferromagnetic"}, "notes_on_the_results": {"notes": ["Every transition is moved up by 0.80 eV, which makes the least direct gap 2.69 eV, as in HSE06. That is also its band gap.", "The transition across r²SCAN's least direct gap, at Γ, is weak: its Kane energy 2|p|²/m is 0.11 eV, as a mean over polarisations (0.32 along a, 0.00 along b and 0.00 along c). The first transition at that point whose mean Kane energy is 1 eV or more lies 0.51 eV higher.", "Some polarisation reaches 1 per μm at 2.79 eV, and at 2.95 eV all of them do, a spread of 0.16 eV. By axis, it is first reached at 2.90 eV along a, 2.79 eV along b and 2.95 eV along c. In between, the strongest absorption falls back to 1.8 per μm, at 2.88 eV.", "Up to 10 eV, the mean ε₂, smoothed by 0.1 eV, has a peak of 7.2 at 7.4 eV.", "The mean index rises by 0.1483 from 656 to 486 nm, for an Abbe number of 10.6, which doesn't count, since the crystal absorbs at or near those wavelengths.", "Sunlight (AM1.5G) offers 4.1 mA/cm² above the band gap of 2.69 eV, of which a film 500 nm thick on a mirror, with no reflection at its front, absorbs 3.0. With only the radiative loss of a perfect absorber with that gap, a film's efficiency would be 6.6%.", "The remaining notes are on the crystal's structure and ground state.", "The crystal's relaxation began in space group Cc with 28 atoms in the primitive cell, and ended within 0.03 Å of the higher symmetry of space group Cmc2_1.", "The crystal lies 18 meV per atom above another structure of this formula, one built by analogy with a form of Ce₂MnO₂Se₂, in space group P-4m2.", "Without a U, the gap in r²SCAN of a compound with moments on an open d shell can be several times too narrow."]}, "run_times": {"this_property": ["HSE06 single point with band energies (28 atoms, 12 k-points, bands at 6 k-points, spin-polarised): 1.9 min on 32 vCPUs (AMD EPYC).", "r²SCAN single point with independent-particle optics (28 atoms, 80 k-points, 40-point k-mesh for the optics, 389 bands, k·p interpolation between the k-points, spin-polarised): 7.5 min on 16 vCPUs (AMD EPYC).", "r²SCAN single point with independent-particle optics (28 atoms, 80 k-points, 1 k-point for the optics, 162 empty bands, spin-polarised): 6.1 min on 16 vCPUs (AMD EPYC).", "Together these used 4.6 vCPU-hours."]}}